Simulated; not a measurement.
{"formula": "Mg0.25Cu0.75WO4", "space_group": "P2/c", "property": "random alloy", "of": {"alloy": "Mg1-xCuxWO4", "x": 0.75}, "method": {"name": "r²SCAN on a special quasirandom cell of 96 atoms, at 0 K and without the entropy of mixing; the gap is HSE06's without spin–orbit coupling, from that cell's highest filled level to its lowest empty one", "program": "The DFT code, and icet 4.0 for the arrangement", "known_error": "In our tests on nine magnetic oxides of copper, HSE06's gap was always wider than the measured one, by 1.4 eV on average."}, "notes": ["The gap is that of one small arrangement, whose outermost levels may lie on a few atoms, so it can differ in a larger cell.", "In our tests two codes' mixing energies differed by up to 1.3 meV per atom, which here would be 0.04 eV in the interaction parameter.", "Without a U, r²SCAN's gap in a compound with moments on an open d shell can be several times too narrow, or missing.", "r²SCAN can choose the wrong magnetic order for an end member, or give one to a crystal that really has none.", "The cell holds only 4 Mg atoms, so it is a rough stand-in for a random alloy.", "The distances are means over each shared site's 6 nearest atoms in the structure that is given, and leave out any bond that the cell has formed since.", "The formation energy is relative to fcc Cu, hcp Mg, bcc W and O₂ molecules."], "caution": "Some of these results are doubtful; see the notes after them.", "values": {"band_gap_eV": 3.32, "mixing_energy_meV_per_atom": 6.5, "interaction_parameter_eV_per_shared_site": 0.207, "formation_energy_eV_per_atom": -2.003, "net_spin_moment_μB_per_atom": 0.0, "mean_sizes_of_spin_moments_in_atomic_spheres_μB": {"Cu": 0.69}, "density_g_per_cm3": 7.57, "volume_Å3_per_atom": 11.02, "volume_above_vegards_law_percent": -0.1, "mean_lengths_of_the_given_structures_bonds_Å": {"Mg–O": 2.11, "Cu–O": 2.1}}, "structure": {"cell": {"a": 4.694, "b": 5.802, "c": 4.887, "beta": 92.24}, "sites": [[{"Mg": 0.25, "Cu": 0.75}, "2e", 0, 0.162, 0.25], ["W", "2f", 0.5, 0.6757, 0.25], ["O", "4g", 0.2417, 0.1307, 0.5876], ["O", "4g", 0.284, 0.3935, 0.0622]], "relaxed_in": "r²SCAN", "starting_structure": "one between the relaxed MgWO4 and CuWO4, both begun in the structure of MgWO4, which is a measured one from the Crystallography Open Database"}, "ground_state": {"method": "r²SCAN", "program": "dft", "energy_above_hull_meV_per_atom": 10}, "notes_on_the_results": {"notes": ["The cell didn't keep the structure that is given, since it was strained by 6%, so its values are those of a distorted form.", "Among measured and predicted phases the hull is of WO3 (Pbcn), CuO (C2/c) and MgWO4 (P2/c), and lies 4 meV per atom below the end members in this structure, from which the mixing energy is taken.", "The cell's spins were started in the antiferromagnetic order that was found for CuWO4. No other start was tried, so a lower state may exist, and a real alloy's spins may be disordered. The mixing energy is taken from each end member's own lowest state, which for MgWO4 has no moments.", "The search for the arrangement kept half of the Cu atoms on the sites of each direction of spin, as a random alloy has them on average.", "The structure is the supercell's average, in MgWO4's symmetry, and the atoms lie up to 0.18 Å from its sites. A learned potential took the relaxation's first steps, and DFT finished it."]}, "run_times": {"this_property": ["r²SCAN single point, 3 runs (12 atoms): from 8 s (300 k-points) to 19 s (72 k-points, spin-polarised) on 4 vCPUs, summing to 39 s.", "r²SCAN single point (96 atoms, 48 k-points, spin-polarised): 7.6 min on 16 vCPUs (Intel Xeon).", "r²SCAN relaxation (12 atoms, 72 k-points, 7 steps): 10 s on 4 vCPUs (Intel Xeon 6975P-C).", "r²SCAN relaxation (96 atoms, 12 k-points, spin-polarised, 4 steps): 2.4 min on 16 vCPUs (Intel Xeon).", "r²SCAN single point with band energies, 3 runs (12 atoms, 72 k-points): from 5 s (bands at 30 k-points) to 30 s (bands at 163 k-points) on 4 vCPUs, summing to 40 s.", "r²SCAN single point with band energies, 3 runs (96 atoms, 48 k-points, spin-polarised): from 14 min (bands at 66 k-points) to 34 min (bands at 122 k-points) on 16 vCPUs (Intel Xeon), summing to 65 min.", "r²SCAN+SOC single point with band energies (12 atoms, 48 k-points, bands at 14 k-points): 18 s on 4 vCPUs (Intel Xeon Platinum 8488C).", "The learned potential PET-MAD, first guess at the structure, which DFT may not use (12 atoms): 11 s on 4 vCPUs (AMD EPYC).", "r²SCAN single point, 7 runs (12 atoms): from 7 s (90 k-points, light settings) to 12 s (120 k-points, spin-polarised, light settings) on 4 vCPUs (AMD EPYC), summing to 68 s.", "r²SCAN single point, 19 runs (spin-polarised): from 8 s (24 atoms, 45 k-points, light settings) to 34 s (24 atoms, 144 k-points) on 16 vCPUs (AMD EPYC), summing to 4.4 min.", "r²SCAN relaxation, 5 runs (spin-polarised): from 16 s (12 atoms, 144 k-points, 8 steps) to 83 s (24 atoms, 144 k-points, 10 steps) on 16 vCPUs (AMD EPYC), summing to 3.8 min.", "r²SCAN single point with band energies, 3 runs (24 atoms, 144 k-points, spin-polarised): from 22 s (bands at 15 k-points) to 76 s (bands at 155 k-points) on 16 vCPUs (AMD EPYC), summing to 2.2 min.", "The learned potential PET-OMat, relaxations of the shaken end members, with the choice of their supercell (96 atoms): 86 s on 4 vCPUs (Intel Xeon).", "icet and the learned potential PET-OMat, search for a special quasirandom structure, and its relaxation to start DFT from, 2 runs (96 atoms): 71 to 80 s each on 4 vCPUs.", "r²SCAN relaxation, unconverged (96 atoms, 12 k-points, spin-polarised, 6 steps): 10 min on 16 vCPUs (Intel Xeon).", "HSE06 single point with band energies (96 atoms, 4 k-points, bands at 3 k-points, spin-polarised): 9.9 min on 32 vCPUs (Intel Xeon).", "Together these used 31 vCPU-hours.", "Of these, the runs added for a random alloy's supercell (methods run: r²SCAN, a learned potential, HSE06) used 31 vCPU-hours.", "A calculation may also rest on runs that weren't added for it.", "Its runs, timed or not, include those on its pure end members."]}}